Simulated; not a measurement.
{"formula": "ScSI", "space_group": "Pmmn", "property": "relaxed structure and ground state", "method": {"name": "r²SCANh", "program": "dft", "in_general": "The crystal is relaxed with density functional theory in a plane-wave PAW code, using r²SCANh, a hybrid of r²SCAN with a tenth of exact exchange, with spin. DFT starts from a learned potential's guess (PET-MAD or PET-OMat) where that lies near the starting structure, and from the starting structure too where the guess goes far. A few collinear magnetic orders are tried wherever a moment survives, and the relaxation keeps the starting symmetry unless such an order lowers it. All this is at 0 K, for perfectly ordered crystals, without zero-point energy, spin–orbit coupling, a Hubbard U or long-range dispersion forces. Here r²SCAN relaxes each crystal first and searches its magnetic orders. r²SCANh then relaxes it again on a coarser k-mesh, and its energy is corrected to the usual mesh by the change that r²SCAN shows between the two. That leaves an error of about 2 meV per atom in an insulator, and up to 20 in a metal. Where both functionals give a crystal no moments and a gap of over 0.15 eV, and r²SCAN shows that the coarser mesh displaces its structure, that is corrected in the same way.", "caveats": ["Spin–orbit coupling, which is left out, may narrow this gap. In our tests on 207 iodides, pooled over methods from PBE and r²SCAN to hybrids and G₀W₀, it took 0.2 eV off the gap in the median, and up to 0.5."]}, "values": {"volume_Å3_per_atom": 31.09, "density_g_per_cm3": 3.63, "formation_energy_eV_per_atom": -1.932, "band_gap_eV": 2.76, "least_direct_gap_eV": 2.78, "magnetic_order": "none"}, "structure": {"origin_choice": 2, "cell": {"a": 3.92, "b": 5.074, "c": 9.377}, "sites": [["Sc", "2a", 0.25, 0.25, 0.1088], ["S", "2b", 0.25, 0.75, 0.0705], ["I", "2b", 0.25, 0.75, 0.6656]], "relaxed_in": "r²SCANh", "starting_structure": "a calculated one, made by putting other elements into a structure from the Materials Project or the Crystallography Open Database and relaxing it with the learned potential PET-OMat", "before_relaxation": {"space_group": "Pmmn", "origin_choice": 2, "cell": {"a": 3.927, "b": 5.105, "c": 10.147}, "sites": [["Sc", "2a", 0.25, 0.25, 0.0992], ["S", "2b", 0.25, 0.75, 0.0671], ["I", "2b", 0.25, 0.75, 0.6909]]}}, "notes_on_the_results": {"notes": ["Relaxed ScSI: space group Pmmn, 6 atoms in the primitive cell, 31.09 Å³ per atom, 3.63 g/cm³", "Neighbours: Sc has 4 S (2 at 2.56 and 2 at 2.58 Å) and 2 I at 2.88 Å [ScS₄I₂ octahedron, angles 85 to 99°]. S has 4 Sc (2 at 2.56 and 2 at 2.58 Å). I has 2 Sc at 2.88 Å (86° apart). The shortest Sc–Sc distance is 3.80 Å.", "The strongest bonds, judged by their lengths, form layers, and the shortest contact between those is I–I at 4.46 Å.", "DFT ends in this structure both from the starting structure and from a learned potential's guess. Those two relaxations were in r²SCAN, from whose result r²SCANh went on.", "Formation energy: −1.932 eV per atom, from hcp Sc (space group P6_3/mmc, ferromagnetic in the lowest state that our search found in r²SCANh, unlike the real metal; the moments lower it by about 75 meV per atom), orthorhombic S₈ (space group Fddd) and solid I₂ (space group Cmce).", "Magnetism: no moments.", "r²SCAN had relaxed the crystal to 31.14 Å³ per atom.", "Band gap (r²SCANh): 2.76 eV, indirect, from Γ to a point near k = (0.12, 0, 0.5). The least direct gap is 2.78 eV, at Γ. Spin–orbit coupling, which is left out, may narrow this gap. In our tests on 207 iodides, pooled over methods from PBE and r²SCAN to hybrids and G₀W₀, it took 0.2 eV off the gap in the median, and up to 0.5. On this structure r²SCAN's gap is 2.12 eV, and its least direct gap is 2.13 eV. Here k is in the reciprocal axes of the conventional cell."]}, "run_times": {"this_calculation": ["r²SCAN single point, 4 runs (6 atoms): from 3 s (24 k-points) to 6 s (210 k-points) on 4 vCPUs (AMD EPYC), summing to 20 s.", "r²SCAN relaxation, 4 runs (6 atoms): from 6 s (36 k-points, 6 steps) to 19 s (210 k-points, 4 steps) on 4 vCPUs, summing to 40 s.", "r²SCANh relaxation (6 atoms, 24 k-points, 5 steps): 32 s on 16 vCPUs (Intel Xeon).", "r²SCAN single point with band energies, 2 runs (6 atoms, 48 k-points): 4 s (bands at 25 k-points) and 7 s (bands at 84 k-points) on 4 vCPUs (AMD EPYC).", "r²SCANh single point with band energies (6 atoms, 64 k-points, bands at 4 k-points): 22 s on 16 vCPUs (Intel Xeon).", "Together these used 19 vCPU-minutes."]}}